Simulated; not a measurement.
{"step": "CH3N* → CH2N* + H*", "face": "θ-CuAl₂(001)", "about": "Part of a network of reactions for the thermal atomic layer deposition of CuAl2 on itself. The slab was cut from the crystal at rev-vdW-DF2's lattice (a = 6.044, c = 4.870 Å), and is 7.1 Å thick, with its lowest 55% of atoms held and Al outermost. In rev-vdW-DF2 it had the lowest surface energy of 29 endings of 9 low-index faces that aren't polar, each in its smallest cell, at chemical potentials midway between those of the film's equilibria with its two neighbouring solids. In rev-vdW-DF2's tests of this slab with Cl, CO and an adatom, a finer k-mesh than the energies' moved an energy of adsorption by up to 0.07 eV (5.8%), a wider cell (where the site was the same) by 0.02 eV (1.8%), and more held layers by 0.10 eV (8.0%), where the percentages are of those energies' mean size. The film is taken to be this form of the crystal, though it may grow in another, or be amorphous.", "method": "Plane-wave PAW DFT in our DFT code. rev-vdW-DF2 made the structures and vibrations, from starts that learned potentials proposed, and r²SCAN+rVV10, optB88-vdW and RPBE are single points on those structures. optB88-vdW is close kin to rev-vdW-DF2, so their agreement shows little, and RPBE has no dispersion, so it binds large fragments too weakly. A star marks what is adsorbed. Each fragment is alone in its cell on a clean face, where a film that grows is crowded and rough. Energies are electronic, with no zero-point energy unless they say so. The slab is Al64Cu24, with its lowest 48 atoms held, in a cell of 1.46 nm² by 22.5 Å, with a dipole correction. Its k-mesh is 3×3 for structures and 3×3 for energies, which are extrapolated from a Gaussian smearing of 0.2 eV. Each energy had a search for lower electronic states. rev-vdW-DF2's also tested for a magnet, and the other methods have spin only where it found one. Wavenumbers are with the slab held still, so by the reduced mass the stretch of a bond to one of its atoms is too low, by up to about half where that atom is much the lighter. Reactants and products are each at their lowest found, and apart, from runs that aren't among those timed here. Atoms count as bonded within 1.22 times the sum of their covalent radii plus 0.1 Å, and hollows of different stacking aren't told apart.", "search": "The learned potential PET-MAD began 18 scans and 40 guesses with the bonds half made, and refined the lowest, which it also tried at 24 other places. Another learned potential climbed from 32 copies of the lowest tops. DFT tried 2 of the lowest paths, and a lower one may exist. Moves between sites and conformers are taken to be faster than the step. One calculator jumped between all these structures, which is the likely cause of any warning on its trajectory's energy.", "known_errors": ["Against 15 barriers of small molecules on Ru, Rh, Ir and NiAl, derived from measurements (three are those of functionals that match molecular beams, one of them RPBE), the mean absolute error was 0.41 eV (46% of the mean size) in rev-vdW-DF2, 0.50 (55%) in r²SCAN+rVV10, 0.35 (39%) in optB88-vdW and 0.16 (18%) in RPBE. On average rev-vdW-DF2 put the 7 from the gas 0.56 eV (77%) too low, the 5 splittings on the surface 0.29 eV (31%) too low and the 3 recombinations 0.28 eV (22%) too high. In rev-vdW-DF2, 29 differences between them of over 0.2 eV (0.87 on average) were 58% off, and 86% had the right sign. So rev-vdW-DF2 missed our pass mark (0.2 eV and 25%, with differences under 50% off and 85% right in sign). RPBE met it. Trends between faces are barely tested. No measured case had a halogen, a precursor or a large ligand, or was on Mo or a silicide.", "A random 162 steps were searched again on PET-MAD alone, about three times as hard and from another seed. In rev-vdW-DF2 its top was over 0.1 eV lower (about 14% of a typical barrier) in 24, and that much higher in 11. Only 10 of the lower ones were converged saddles that lead to the products, and those were at most 0.5 eV lower.", "As a test of the program alone, VASP made r²SCAN+rVV10 single points on the same structures for 1099 steps of smaller fragments without spin. Its barriers differed from our DFT code's by a mean 0.004 eV (0.6% of their mean size), and by at most 0.03."], "outcome": "The top is a saddle that was converged on DFT's forces, with a negative curvature along its mode. DFT relaxations from its two sides gave the structures before and after it. Those could stop at 0.05 eV/Å, so either may be a shelf and no true minimum.", "top_above_the_reactants_eV": {"rev-vdW-DF2": 1.35, "r²SCAN+rVV10": 1.41, "optB88-vdW": 1.32, "RPBE": 1.39, "range": "0.09 eV, 7% of their mean size (0.09 eV without RPBE)"}, "reaction_energy_eV": {"rev-vdW-DF2": 0.79, "r²SCAN+rVV10": 0.89, "optB88-vdW": 0.72, "RPBE": 0.84, "range": "0.17 eV, 21% of their mean size (0.17 eV without RPBE)", "signs": "agree"}, "rates": {"about": "By transition-state theory, at kT/h over the highest in free energy of the top and the two sides, with no tunnelling, diffusion or count of equivalent paths. Where two fragments meet, a constant is per site, and is to be multiplied by both coverages. The adsorbate's atoms vibrate harmonically on a rigid slab, with imaginary modes and those under 50 cm⁻¹ raised to that, which understates the entropy of what is loosely bound.", "°C": [200, 300, 400], "forward": {"rev-vdW-DF2_zero_point_change_to_the_top_eV": -0.15, "rev-vdW-DF2_prefactor_over_the_top_at_300_°C_per_s": "3.1e+12", "log10_rate_constant_per_s": {"rev-vdW-DF2": [-0.3, 2.0, 3.6], "r²SCAN+rVV10": [-1.0, 1.4, 3.1], "optB88-vdW": [0.0, 2.3, 3.8], "RPBE": [-0.7, 1.6, 3.3], "range": [1.0, 0.9, 0.7], "range_without_RPBE": [1.0, 0.9, 0.7]}}, "backward": {"rev-vdW-DF2_zero_point_change_to_the_top_eV": 0.01, "rev-vdW-DF2_prefactor_over_the_top_at_300_°C_per_s": "9.1e+12", "log10_rate_constant_per_s": {"rev-vdW-DF2": [6.8, 7.9, 8.7], "r²SCAN+rVV10": [7.3, 8.3, 9.0], "optB88-vdW": [6.5, 7.7, 8.5], "RPBE": [7.0, 8.1, 8.8], "range": [0.8, 0.6, 0.5], "range_without_RPBE": [0.8, 0.6, 0.5]}}}, "in_rev-vdW-DF2": {"apart": {"CH3N*": "N to 3 Al", "CH2N*": "C to 1 Al; N to 2 Al", "H*": "H to 1 Al"}, "along_the_path": {"before": {"eV_against_the_top_on_the_structures_mesh": -1.35, "parting_C1–H4_Å": 1.1, "bonded": "N to 3 Al"}, "top": {"eV_against_the_top_on_the_structures_mesh": 0.0, "parting_C1–H4_Å": 2.48, "bonded": "H to 1 Al; N to 2 Al"}, "after": {"eV_against_the_top_on_the_structures_mesh": -0.01, "parting_C1–H4_Å": 2.92, "bonded": "H to 1 Al; N to 2 Al"}}, "at_the_top": {"bonds_to_the_slab_Å": {"H4–Al(s)": [1.62], "N5–Al(s)": [1.93, 1.93]}, "own_bonds_Å": {"C1–H2": 1.1, "C1–H3": 1.1, "C1–N5": 1.29}, "bader_charge_e": -1.72, "bader_charges_e": {"C1": 0.66, "H2": 0.04, "H3": 0.04, "H4": -0.7, "N5": -1.78}, "work_function_eV": {"clean": 4.06, "with_it": 3.86}, "largest_move_of_a_slab_atom_Å": 0.36, "wavenumbers_cm-1": "32i 170 258 339 403 433 488 619 972 1171 1422 1548 1634 2954 3039", "structure_Å": "C1 0.00 0.00 2.47; H2 0.73 0.59 3.04; H3 -0.59 -0.74 3.03; H4 1.71 -1.71 1.94; N5 -0.18 0.19 1.20; Al(s) 1.97 -1.98 0.36; Al(s) -1.17 -0.91 -0.03; Al(s) 0.92 1.19 -0.02"}}, "run_times": ["a search for a fragment's poses with the learned potential PET-MAD (93 atoms): 204 s on 16 vCPUs (AMD EPYC).", "a search for a step's saddles with the learned potential PET-MAD (93 atoms): 941 s on 16 vCPUs (AMD EPYC).", "rev-vdW-DF2 search for a saddle and its ends in our DFT code, with the learned potential PET-MAD choosing the steps, 2 runs (93 atoms): 257 to 3,030 s each on 16 vCPUs (AMD EPYC).", "rev-vdW-DF2 relaxation of a slab in our DFT code (88 atoms): 45 s on 16 vCPUs (AMD EPYC).", "rev-vdW-DF2 single point on a slab in our DFT code, with a search for lower electronic states, 3 runs (88 to 93 atoms): 23 to 309 s each on 16 vCPUs (AMD EPYC).", "r²SCAN+rVV10 single point on a slab in our DFT code, with a search for lower electronic states, 2 runs (88 to 93 atoms): 96 to 172 s each on 16 vCPUs (AMD EPYC).", "optB88-vdW single point on a slab in our DFT code, with a search for lower electronic states, 2 runs (88 to 93 atoms): 29 to 65 s each on 16 vCPUs (AMD EPYC).", "RPBE single point on a slab in our DFT code, with a search for lower electronic states, 2 runs (88 to 93 atoms): 28 to 42 s each on 16 vCPUs (AMD EPYC).", "searches for saddles and their ends with a learned potential, and not DFT (93 atoms): 32 s on one shared H100.", "rev-vdW-DF2 force constants of an adsorbate by finite differences in our DFT code (93 atoms): 781 s on 16 vCPUs (AMD EPYC)."]}